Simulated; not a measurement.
{"formula": "Bi7O5F11", "space_group": "C2", "property": "relaxed structure and ground state", "method": {"name": "r²SCAN+D4", "program": "dft", "in_general": "The crystal is relaxed with density functional theory in a plane-wave PAW code, using r²SCAN+D4, with spin. That is r²SCAN, a meta-GGA functional, with the D4 correction for dispersion forces. DFT starts from a learned potential's guess (PET-MAD or PET-OMat) where that lies near the starting structure, and from the starting structure too where the guess goes far. A few collinear magnetic orders are tried wherever a moment survives, and the relaxation keeps the starting symmetry unless such an order lowers it. All this is at 0 K, for perfectly ordered crystals, without zero-point energy, spin–orbit coupling or a Hubbard U. D4 adds an attraction between pairs of atoms, whose strength goes by their elements, their numbers of neighbours and their estimated charges, and a term for triples. For many elements the pairs' strength can change abruptly with the number of neighbours, which put steps of up to 40 meV per atom in the energies of their measured crystals as we scaled the cells. Such steps turned up with Be, Na, Mg, K, Ca, Cr, Mn, Fe, Co, Ni, Rb, Sr, Tc, Ru, Pd, In, Sn, Cs, Ba, Eu, Re, Os, Tl and Pb, though seldom with some of them. Smaller ones, of up to about 7 meV per atom, also turned up with some of the other elements, most often Mo and W.", "caveats": ["Spin–orbit coupling, which is left out, may narrow this gap. In our tests on 266 insulators with bismuth, pooled over methods from PBE and r²SCAN to hybrids and G₀W₀, it took 0.45 eV off the gap in the median, and up to 1.7."]}, "values": {"volume_Å3_per_atom": 14.7, "density_g_per_cm3": 8.6, "formation_energy_eV_per_atom": -2.237, "band_gap_eV": 4.53, "least_direct_gap_eV": 4.56, "magnetic_order": "none"}, "structure": {"cell": {"a": 13.498, "b": 5.501, "c": 9.152, "beta": 95.69}, "sites": [["Bi", "2a", 0, 0, 0], ["Bi", "4c", 0.07, 0.6053, 0.712], ["Bi", "4c", 0.1252, 0.0232, 0.4206], ["Bi", "4c", 0.1932, 0.5925, 0.1395], ["O", "2b", 0, 0.8082, 0.5], ["O", "4c", 0.0576, 0.8208, 0.2255], ["O", "4c", 0.1077, 0.7282, 0.9496], ["F", "2b", 0, 0.3033, 0.5], ["F", "4c", 0.0575, 0.3289, 0.2171], ["F", "4c", 0.141, 0.9744, 0.6918], ["F", "4c", 0.1778, 0.2415, 0.9802], ["F", "4c", 0.1894, 0.6549, 0.4642], ["F", "4c", 0.2438, 0.9688, 0.2408]], "relaxed_in": "r²SCAN+D4", "starting_structure": "a measured one from the Crystallography Open Database", "before_relaxation": {"space_group": "C2", "cell": {"a": 13.524, "b": 5.529, "c": 9.189, "beta": 96.17}, "sites": [["Bi", "2a", 0, 0, 0], ["Bi", "4c", 0.0689, 0.6034, 0.7129], ["Bi", "4c", 0.1258, 0.0182, 0.4208], ["Bi", "4c", 0.1939, 0.5904, 0.1396], ["O", "2b", 0, 0.7394, 0.5], ["O", "4c", 0.076, 0.8084, 0.23], ["O", "4c", 0.101, 0.7234, 0.958], ["F", "2b", 0, 0.3204, 0.5], ["F", "4c", 0.053, 0.3134, 0.215], ["F", "4c", 0.141, 0.9934, 0.703], ["F", "4c", 0.181, 0.2354, 0.983], ["F", "4c", 0.195, 0.6744, 0.446], ["F", "4c", 0.245, 0.9864, 0.233]]}}, "measured": ["Measured at 293 K: a = 13.524 Å, b = 5.529 Å, c = 9.189 Å and β = 96.17° (European Journal of Solid State and Inorganic Chemistry 31, 943, 1994; COD 6000685). The relaxed volume is 1.0% smaller. In the measured cell, the relaxed fractional coordinates put the farthest atom 0.37 Å from its measured place. One F atom's nearest neighbours in the measured crystal include O at 2.32 Å, and in the relaxed one those two lie 2.78 Å apart."], "notes_on_the_results": {"notes": ["Relaxed Bi₇O₅F₁₁: space group C2, 23 atoms in the primitive cell, 14.70 Å³ per atom, 8.60 g/cm³", "Neighbours: Bi1 has 4 O (2 at 2.17 and 2 at 2.35 Å) and 4 F (2 at 2.74 and 2 at 2.77 Å). Bi2 has 3 O (1 at 2.21, 1 at 2.29 and 1 at 2.35 Å) and 5 F at 2.26 to 2.92 Å [1 more F at 3.38 Å]. Bi3 has 2 O at 2.22 and 2.24 Å and 6 F at 2.22 to 2.72 Å. Bi4 has 2 O at 2.12 and 2.42 Å and 5 F at 2.30 to 2.67 Å [1 more F at 3.00 Å]. O1 and O2 have 4 Bi at 2.21 to 2.42 Å. O3 has 3 Bi (1 at 2.12, 1 at 2.17 and 1 at 2.29 Å). F1 and F2 have 4 Bi at 2.43 to 2.74 Å. F3 and F6 have 3 Bi at 2.26 to 2.67 Å. F4 has 3 Bi (1 at 2.30, 1 at 2.42 and 1 at 2.77 Å, the nearest two 123° apart). F5 has 4 Bi (1 at 2.22 and 3 at 2.72 to 3.00 Å). The shortest Bi–Bi distance is 3.58 Å.", "DFT ends in this structure both from the starting structure and from a learned potential's guess.", "Formation energy: −2.237 eV per atom, from rhombohedral Bi (space group R-3m), O₂ molecules and F₂ molecules.", "Magnetism: no moments survive from a start with parallel spins.", "Band gap (r²SCAN+D4): 4.53 eV, indirect, from a point near k = (0, 0.36, 0.5) to the zone-boundary point k = (1, 0, 0). The least direct gap is 4.56 eV, at the zone-boundary point k = (1, 0, 0). Spin–orbit coupling, which is left out, may narrow this gap. In our tests on 266 insulators with bismuth, pooled over methods from PBE and r²SCAN to hybrids and G₀W₀, it took 0.45 eV off the gap in the median, and up to 1.7. Here k is in the reciprocal axes of the conventional cell."]}, "run_times": {"this_calculation": ["The learned potential PET-MAD, first guess at the structure, which DFT may not use (23 atoms): 12 s on 4 vCPUs (AMD EPYC).", "r²SCAN+D4 single point, 2 runs (23 atoms, 30 k-points, spin-polarised): 29 to 31 s each on 4 vCPUs (AMD EPYC).", "r²SCAN+D4 single point (23 atoms, 120 k-points): 12 s on 16 vCPUs (AMD EPYC).", "r²SCAN+D4 relaxation, 2 runs (23 atoms, 6 steps): 10 s (30 k-points) and 10 s (24 k-points) on 16 vCPUs (AMD EPYC).", "r²SCAN+D4 single point with band energies, 2 runs (23 atoms, 30 k-points): 29 s (bands at 79 k-points) and 30 s (bands at 49 k-points) on 16 vCPUs.", "Together these used 29 vCPU-minutes."]}}